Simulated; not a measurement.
{"formula": "AgTa2F12", "space_group": "P-1", "property": "orbital make-up of the electronic states", "method": {"name": "r²SCAN+rVV10, with Löwdin's projections of the states", "program": "our DFT code", "known_error": "In our tests on 61 crystals, our DFT code and VASP agreed within 0.05 eV on a centre and 1 point on a share nine times in ten, but another choice of orbitals often changes a share by 10 to 60% of itself, and typically moves a centre by 0.1 eV, or by 0.3 for an early metal's d and 0.7 for a metal's p."}, "notes": ["Our DFT code projects the states on free atoms' orbitals, made orthogonal by Löwdin's method, and our own script averages over energy, so counts and shares are approximate.", "A shell's centre is the mean energy of the middle 80% of its filled states, over all its element's atoms, and its marks are the means around their 10% and 90% points. Its count includes its share of the bonds, so a formally empty shell has one too.", "What a shell has below the lowest energy that is counted, as in the 2s bands of N, O and F, is left out, so its count can be short.", "Energies are from the valence-band top, and states are counted down to −12 eV. A shell may have gaps between its marks, so its centre is a mean and needn't be a level. Weight in a distant band can pull a mark far out, and the centre too.", "The shares of the highest filled and the lowest empty state are means over any states that are degenerate with them. Those within 0.3 eV can differ, since a flatter band nearby can outweigh that state.", "The rest of the states lies in shells that aren't named, such as most elements' outer s, or in no orbital, as between the atoms. Most metals' empty p shells aren't projected on, so their neighbours' counts and shares take in part of that weight.", "These states are calculated without spin–orbit coupling, which would split Ta 5d.", "The remaining notes are on the crystal's structure and ground state.", "Without a U, the gap in r²SCAN+rVV10 of a compound with moments on an open d shell can be several times too narrow.", "r²SCAN+rVV10 can choose the wrong magnetic order, or give one to a crystal that really has none."], "caution": "The crystal's structure or ground state is in some doubt; see the notes after the results.", "values": {"filled_shells": {"Ag 4d": {"electrons_per_atom": 9.2, "centre_eV": -1.95, "lower_mark_eV": -4.7, "upper_mark_eV": -0.3}, "Ta 5d": {"electrons_per_atom": 2.0, "centre_eV": -4.27, "lower_mark_eV": -5.2, "upper_mark_eV": -3.0}, "F 2p": {"electrons_per_atom": 5.5, "centre_eV": -2.9, "lower_mark_eV": -4.8, "upper_mark_eV": -1.6}}, "shares_within_0.3_eV_of_the_valence_band_top_percent": {"Ag 4d": 56, "F 2p": 41, "Ta 5d": 1, "the rest": 3}, "shares_within_0.3_eV_of_the_conduction_band_bottom_percent": {"Ag 4d": 63, "F 2p": 32, "Ta 5d": 2, "the rest": 3}, "shares_of_the_highest_filled_state_percent": {"Ag 4d": 64, "F 2p": 32, "Ta 5d": 1, "the rest": 3}, "shares_of_the_lowest_empty_state_percent": {"Ag 4d": 64, "F 2p": 31, "Ta 5d": 2, "the rest": 3}, "other_spins_edge_below_the_valence_band_top_eV": 0.21, "other_spins_edge_above_the_conduction_band_bottom_eV": 4.23, "top_and_bottom_have_opposite_spins": false}, "structure": {"cell": {"a": 4.975, "b": 5.417, "c": 8.782, "alpha": 76.56, "beta": 88.6, "gamma": 65.63}, "sites": [["Ag", "1a", 0, 0, 0], ["Ta", "2i", 0.2335, 0.5262, 0.7218], ["F", "2i", 0.1669, 0.2461, 0.2743], ["F", "2i", 0.1994, 0.2797, 0.9252], ["F", "2i", 0.1799, 0.2804, 0.6237], ["F", "2i", 0.2893, 0.7417, 0.8662], ["F", "2i", 0.2972, 0.7503, 0.545], ["F", "2i", 0.3525, 0.6907, 0.2242]], "relaxed_in": "r²SCAN+rVV10", "starting_structure": "a measured one from the Crystallography Open Database"}, "ground_state": {"method": "r²SCAN+rVV10", "program": "our DFT code", "energy_above_hull_meV_per_atom": 0, "magnetic_order": "ferromagnetic", "kind_of_order_is_decided_in_this_method": false}, "notes_on_the_results": {"notes": ["The remaining notes are on the crystal's structure and ground state.", "Its volume ends 6% smaller than in the measured structure from which it began. The calculation leaves out thermal and zero-point expansion.", "The magnetic order is undecided, since the lowest states are too close to rank with confidence."]}, "run_times": {"this_property": ["Our DFT code, r²SCAN+rVV10 single point with density of states (15 atoms, 108 k-points, 1,008-point k-mesh for the density of states, spin-polarised): 50 s on 16 vCPUs (AMD EPYC)."]}}